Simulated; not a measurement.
{"formula": "In2O3", "space_group": "R-3", "property": "band gap", "method": {"name": "HSE06, without phonons or spin–orbit coupling, but for the values that name the coupling", "program": "dft", "known_error": "In our tests on 31 oxides and halides of Zn, Cd, Ga, In, Ge, Sn or Sb, HSE06's gap was nearly always narrower than the measured one, by 0.55 eV on average."}, "notes": ["Coordinates of k are in the reciprocal axes of the conventional cell."], "caution": "The crystal's structure or ground state is in some doubt; see the notes after the results.", "values": {"band_gap_eV": 2.74, "gap_type": "direct", "valence_top_at": "Γ", "conduction_bottom_at": "Γ", "least_direct_gap_eV": 2.74, "band_gap_with_spin_orbit_eV": 2.74}, "measured": ["Measured on In2O3 (cubic, Ia-3): band gap 2.8 eV (direct).", "Measured on In2O3 (bixbyite, Ia-3): band gap 2.9 eV.", "Measured on In2O3 (Ia-3): band gap 2.61 eV (indirect).", "Measured on In2O3 (bixbyite, Ia-3): band gap 2.9 eV (direct).", "Measured on In2O3 (bixbyite, Ia-3): band gap 2.7 eV (indirect, from optical absorption, approximate).", "Measured on In2O3 (Ia-3): band gap 2.6 eV."], "structure": {"cell": {"a": 5.551, "c": 15.132}, "sites": [["In", "3a", 0, 0, 0], ["In", "3b", 0, 0, 0.5], ["In", "6c", 0, 0, 0.202], ["O", "18f", 0.0182, 0.3077, 0.0935]], "relaxed_in": "r²SCAN", "starting_structure": "a calculated one from the Alexandria database"}, "ground_state": {"method": "r²SCAN", "program": "dft", "energy_above_hull_meV_per_atom": 93, "band_gap_eV": 1.81, "magnetic_order": "none"}, "notes_on_the_results": {"notes": ["The valence bands are as high at the zone-boundary point k = (0, 0.5, 1), to within 0.01 eV.", "Spin–orbit coupling doesn't change the gap in r²SCAN on this structure, and so is taken not to change HSE06's.", "The remaining notes are on the crystal's structure and ground state.", "The crystal lies 93 meV per atom above another structure of this formula, a measured one (COD 2310009) in space group Ia-3."]}, "run_times": {"this_property": ["HSE06 single point (10 atoms, 4×4×4 k-mesh): 8 s on 16 vCPUs (AMD EPYC).", "r²SCAN+SOC single point with band energies (10 atoms, 4×4×4 k-mesh, with a search for the band edges over many further k-points): 5 s on 16 vCPUs (AMD EPYC).", "Together these used 3.5 vCPU-minutes.", "Of these, the runs added for a study of the band edges with spin–orbit coupling (methods run: r²SCAN+SOC) used 80 vCPU-seconds.", "A calculation may also rest on runs that weren't added for it."]}}